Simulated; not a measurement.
{"series": "Core levels after a step on bare Ge(100), with buckled dimers (p(2×2)): MoO₂Cl₂ loses one Cl after another, the first as it arrives from the gas", "what_changes": "the number of ligands already lost", "about": "These values are gathered from the members' own records, and the series may have further members that aren't given here. A pair of members is compared in the methods that have both. The methods disagree on it if two put it in opposite orders, each by more than any stated margin, and it's otherwise too close to tell if one is within that margin. Signs are counted likewise. A percentage is null where the mean size is within the margin. Agreement between methods doesn't show that they're right.", "quantities": [{"quantity": "Mo 3d5/2 binding energy from the clean face's vacuum level, in eV", "methods_and_checks": ["Plane-wave PAW DFT in VASP 6.6.1, as the difference of total energies with and without a core hole, corrected on a surface for the hole's periodic images. Each functional takes the same structure, which r²SCAN+rVV10 in our DFT code relaxed, mostly from a learned potential's proposal. Each element's binding energies are tied to one measured line, so the functionals' agreement on their size shows little, and it's their changes between members that test them. The runs have a frozen core, and on our test molecules r²SCAN's 2p shifts of Al, Si, P and S were on average 6 to 7% larger than all-electron PySCF's, by up to 0.6 eV, and some metals' were off by as large a share or more. A small shift whose initial- and final-state parts nearly cancel can be off by a larger one. A member with unlike atoms of an element gives the sort that its note names. Unless the quantity names an element, that atom can be of another element from one member to the next, as the one that binds comes first. Outside metals each face has its own zero, its vacuum level, so a change of binding energy between faces includes that of their potentials, and spectra wouldn't show it as it stands. Members can differ in their site and coverage, and their own records have the known errors."], "members": [{"member": "0", "note": "3d5/2 of Mo in ClMoO2, bonded to 2 O and Cl, and to 2 Ge of the surface; its own record has a doubt; its sort is unchecked against measurements. Its energy was slow to settle, probably as electrons drifted into a level that the hole pulls down, so every functional's value may include some or all of that transfer.", "r²SCAN": 234.97, "HSE06": 235.48, "PBEsol": 234.58}, {"member": "1", "note": "3d5/2 of Mo in MoO2, bonded to 2 O, and to 2 Ge of the surface; its own record has a doubt; its sort is unchecked against measurements. Its energy was slow to settle, probably as electrons drifted into a level that the hole pulls down, so every functional's value may include some or all of that transfer.", "r²SCAN": 233.67, "HSE06": 233.91, "PBEsol": 233.4}], "agreement": {"margin": 0.1, "all methods": {"on_each_member's_sign": {"agree": 2, "disagree": 0}, "on_each_pair's_order": {"agree": 1, "disagree": 0}}, "HSE06 against r²SCAN": {"on_each_member's_sign": {"agree": 2, "disagree": 0}, "on_each_pair's_order": {"agree": 1, "disagree": 0}, "mean_difference": 0.375, "mean_absolute_difference_as_percent_of_the_mean_size": 0.2, "mean_absolute_difference_in_changes_between_members_as_percent_of_their_mean_size": 20.8}, "PBEsol against r²SCAN": {"on_each_member's_sign": {"agree": 2, "disagree": 0}, "on_each_pair's_order": {"agree": 1, "disagree": 0}, "mean_difference": -0.33, "mean_absolute_difference_as_percent_of_the_mean_size": 0.1, "mean_absolute_difference_in_changes_between_members_as_percent_of_their_mean_size": 9.2}}}, {"quantity": "Cl 2p3/2 binding energy from the clean face's vacuum level, in eV", "methods_and_checks": ["Plane-wave PAW DFT in VASP 6.6.1, as the difference of total energies with and without a core hole, corrected on a surface for the hole's periodic images. Each functional takes the same structure, which r²SCAN+rVV10 in our DFT code relaxed, mostly from a learned potential's proposal. Each element's binding energies are tied to one measured line, so the functionals' agreement on their size shows little, and it's their changes between members that test them. The runs have a frozen core, and on our test molecules r²SCAN's 2p shifts of Al, Si, P and S were on average 6 to 7% larger than all-electron PySCF's, by up to 0.6 eV, and some metals' were off by as large a share or more. A small shift whose initial- and final-state parts nearly cancel can be off by a larger one. A member with unlike atoms of an element gives the sort that its note names. Unless the quantity names an element, that atom can be of another element from one member to the next, as the one that binds comes first. Outside metals each face has its own zero, its vacuum level, so a change of binding energy between faces includes that of their potentials, and spectra wouldn't show it as it stands. Members can differ in their site and coverage, and their own records have the known errors."], "members": [{"member": "0", "note": "2p3/2 of Cl, bonded to Ge of the surface; its sort is unchecked against measurements", "r²SCAN": 203.01, "HSE06": 202.97, "PBEsol": 202.99}, {"member": "1", "note": "2p3/2 of Cl, bonded to Ge of the surface; its sort is unchecked against measurements", "r²SCAN": 203.08, "HSE06": 203.03, "PBEsol": 203.05}], "agreement": {"margin": 0.1, "all methods": {"on_each_member's_sign": {"agree": 2, "disagree": 0}, "on_each_pair's_order": {"agree": 0, "disagree": 0, "too_close_to_tell": 1}}, "HSE06 against r²SCAN": {"on_each_member's_sign": {"agree": 2, "disagree": 0}, "on_each_pair's_order": {"agree": 0, "disagree": 0, "too_close_to_tell": 1}, "mean_difference": -0.045, "mean_absolute_difference_as_percent_of_the_mean_size": 0.0, "mean_absolute_difference_in_changes_between_members_as_percent_of_their_mean_size": null}, "PBEsol against r²SCAN": {"on_each_member's_sign": {"agree": 2, "disagree": 0}, "on_each_pair's_order": {"agree": 0, "disagree": 0, "too_close_to_tell": 1}, "mean_difference": -0.025, "mean_absolute_difference_as_percent_of_the_mean_size": 0.0, "mean_absolute_difference_in_changes_between_members_as_percent_of_their_mean_size": null}}}, {"quantity": "O 1s binding energy from the clean face's vacuum level, in eV", "methods_and_checks": ["Plane-wave PAW DFT in VASP 6.6.1, as the difference of total energies with and without a core hole, corrected on a surface for the hole's periodic images. Each functional takes the same structure, which r²SCAN+rVV10 in our DFT code relaxed, mostly from a learned potential's proposal. Each element's binding energies are tied to one measured line, so the functionals' agreement on their size shows little, and it's their changes between members that test them. The runs have a frozen core, and on our test molecules r²SCAN's 2p shifts of Al, Si, P and S were on average 6 to 7% larger than all-electron PySCF's, by up to 0.6 eV, and some metals' were off by as large a share or more. A small shift whose initial- and final-state parts nearly cancel can be off by a larger one. A member with unlike atoms of an element gives the sort that its note names. Unless the quantity names an element, that atom can be of another element from one member to the next, as the one that binds comes first. Outside metals each face has its own zero, its vacuum level, so a change of binding energy between faces includes that of their potentials, and spectra wouldn't show it as it stands. Members can differ in their site and coverage, and their own records have the known errors."], "members": [{"member": "0", "note": "1s of O in ClMoO2, bonded to Mo, and to Ge of the surface; its own record has a doubt; its sort is unchecked against measurements. Its energy was slow to settle, probably as electrons drifted into a level that the hole pulls down, so every functional's value may include some or all of that transfer.", "r²SCAN": 535.13, "HSE06": 535.06, "PBEsol": 535.21}, {"member": "1", "note": "1s of O in MoO2, bonded to Mo, and to Ge of the surface; its sort is unchecked against measurements", "r²SCAN": 534.77, "HSE06": 534.62, "PBEsol": 534.89}], "agreement": {"margin": 0.1, "all methods": {"on_each_member's_sign": {"agree": 2, "disagree": 0}, "on_each_pair's_order": {"agree": 1, "disagree": 0}}, "HSE06 against r²SCAN": {"on_each_member's_sign": {"agree": 2, "disagree": 0}, "on_each_pair's_order": {"agree": 1, "disagree": 0}, "mean_difference": -0.11, "mean_absolute_difference_as_percent_of_the_mean_size": 0.0, "mean_absolute_difference_in_changes_between_members_as_percent_of_their_mean_size": 22.2}, "PBEsol against r²SCAN": {"on_each_member's_sign": {"agree": 2, "disagree": 0}, "on_each_pair's_order": {"agree": 1, "disagree": 0}, "mean_difference": 0.1, "mean_absolute_difference_as_percent_of_the_mean_size": 0.0, "mean_absolute_difference_in_changes_between_members_as_percent_of_their_mean_size": 11.1}}}, {"quantity": "shift from the substrate's own line, of a surface atom that the species has changed, in eV", "methods_and_checks": ["Plane-wave PAW DFT in VASP 6.6.1, as the difference of total energies with and without a core hole, corrected on a surface for the hole's periodic images. Each functional takes the same structure, which r²SCAN+rVV10 in our DFT code relaxed, mostly from a learned potential's proposal. Each element's binding energies are tied to one measured line, so the functionals' agreement on their size shows little, and it's their changes between members that test them. The runs have a frozen core, and on our test molecules r²SCAN's 2p shifts of Al, Si, P and S were on average 6 to 7% larger than all-electron PySCF's, by up to 0.6 eV, and some metals' were off by as large a share or more. A small shift whose initial- and final-state parts nearly cancel can be off by a larger one. A member with unlike atoms of an element gives the sort that its note names. Unless the quantity names an element, that atom can be of another element from one member to the next, as the one that binds comes first. Outside metals each face has its own zero, its vacuum level, so a change of binding energy between faces includes that of their potentials, and spectra wouldn't show it as it stands. Members can differ in their site and coverage, and their own records have the known errors."], "members": [{"member": "0", "note": "3d5/2 of surface Ge bonded to 3 Ge, and to O of the species; its sort is unchecked against measurements", "r²SCAN": 0.39, "HSE06": 0.41, "PBEsol": 0.34}, {"member": "1", "note": "3d5/2 of surface Ge bonded to 3 Ge, and to O of the species; its sort is unchecked against measurements", "r²SCAN": 0.39, "HSE06": 0.4, "PBEsol": 0.35}], "agreement": {"margin": 0.1, "all methods": {"on_each_member's_sign": {"agree": 2, "disagree": 0}, "on_each_pair's_order": {"agree": 0, "disagree": 0, "too_close_to_tell": 1}}, "HSE06 against r²SCAN": {"on_each_member's_sign": {"agree": 2, "disagree": 0}, "on_each_pair's_order": {"agree": 0, "disagree": 0, "too_close_to_tell": 1}, "mean_difference": 0.015, "mean_absolute_difference_as_percent_of_the_mean_size": 3.8, "mean_absolute_difference_in_changes_between_members_as_percent_of_their_mean_size": null}, "PBEsol against r²SCAN": {"on_each_member's_sign": {"agree": 2, "disagree": 0}, "on_each_pair's_order": {"agree": 0, "disagree": 0, "too_close_to_tell": 1}, "mean_difference": -0.045, "mean_absolute_difference_as_percent_of_the_mean_size": 11.5, "mean_absolute_difference_in_changes_between_members_as_percent_of_their_mean_size": null}}}]}